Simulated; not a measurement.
{"formula": "ZnNiTiO4", "space_group": "P4_122", "property": "refractive index and optical absorption", "method": {"name": "r²SCAN+U by independent particles, moved to HSE06's gap, without excitons, local fields, phonons or spin–orbit coupling", "program": "dft", "known_error": "We have no test on magnets, and in our tests on 54 other crystals with direct gaps over 1.2 eV, it missed the refractive index measured below the gap by 3% on average."}, "notes": ["In a magnet one shift for all transitions is crude, and those within an ion's own shell, which colour many such crystals, are missing.", "The onsets share the error of HSE06's gap. In our tests on 44 magnetic insulators of 3d metals, HSE06 missed the measured gap, mostly an edge of absorption, by 0.7 eV on average, and was usually too wide.", "The remaining notes are on the crystal's structure and ground state.", "In our tests on oxides of divalent Mn or Ni, the gap in r²SCAN with a U was mostly too narrow, by up to 1.8 eV.", "r²SCAN+U can choose the wrong magnetic order, or give one to a crystal that really has none."], "structure": {"cell": {"a": 5.955, "c": 8.371}, "sites": [["Zn", "4c", 0.2508, 0.2508, 0.375], ["Ni", "4a", 0, 0.2498, 0], ["Ti", "4b", 0.5, 0.2347, 0], ["O", "8d", 0.0236, 0.261, 0.7529], ["O", "8d", 0.2622, 0.4836, 0.9842]], "relaxed_in": "r²SCAN+U (U = 2.4 eV on Ni and 1.4 eV on Ti)", "starting_structure": "a guess, made by putting other elements into another crystal's structure, and relaxing or resizing it with learned potentials"}, "values": {"refractive_index_at_long_wavelengths": 2.12, "electronic_permittivity": 4.51, "refractive_index_at_589_nm": 2.19, "refractive_index_at_589_nm_by_polarisation": {"across c": 2.19, "along c": 2.18}, "birefringence_at_long_wavelengths": 0.011, "birefringence_at_589_nm": 0.012, "abbe_number": 23, "onset_of_direct_absorption_at_1_per_μm_eV": 4.06, "onset_above_band_gap_eV": 0.19, "onset_of_direct_absorption_at_10_per_μm_eV": 4.45, "direct_absorption_at_589_nm_per_μm": 0, "efficiency_of_an_ideal_solar_cell_0.5_μm_thick_by_direct_absorption_percent": 0.0}, "ground_state": {"method": "r²SCAN+U", "program": "dft", "energy_above_hull_meV_per_atom": 0, "magnetic_order": "antiferromagnetic"}, "notes_on_the_results": {"notes": ["Every transition is moved up by 1.09 eV, which makes the least direct gap 3.97 eV, as in HSE06. The band gap in HSE06 is 3.87 eV, and without phonons nothing is absorbed between the two.", "The transition across r²SCAN+U's least direct gap is weak: its Kane energy 2|p|²/m is 0.05 eV, as a mean over polarisations (0.01 across c and 0.14 along c). That is summed over the 4 transitions within about 0.03 eV of the lowest. The first transition at that point whose mean Kane energy is 1 eV or more lies 1.33 eV higher.", "The polarisations' onsets lie close together: their spread, from where one reaches 1 per μm to where all do, is 0.06 eV.", "Up to 11 eV, the mean ε₂, smoothed by 0.1 eV, has peaks of 5.6 at 7.5 eV and 5.7 at 8.5 eV."]}, "run_times": {"this_property": ["HSE06 single point with band energies (56 atoms, 8 k-points, bands at 3 k-points, spin-polarised): 2.2 min on 32 vCPUs (AMD EPYC).", "r²SCAN+U single point with independent-particle optics (56 atoms, 96 k-points, 48-point k-mesh for the optics, 484 bands, k·p interpolation between the k-points, spin-polarised): 4.6 min on 16 vCPUs (AMD EPYC).", "r²SCAN+U single point with independent-particle optics (56 atoms, 96 k-points, 1 k-point for the optics, 160 empty bands, spin-polarised): 3.3 min on 16 vCPUs (AMD EPYC).", "Together these used 3.3 vCPU-hours."]}}